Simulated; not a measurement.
{"material": "amorphous Ga₂Mg₂O₅ on 4H-SiC", "family": "amorphous insulators on GaN and silicon carbide", "design": {"channel": "4H-SiC", "host": "Ga", "guest": "Mg", "share": 0.5, "nitrogen": 0}, "what": "one cell of amorphous Ga₂Mg₂O₅", "formula": "Ga28Mg28O70", "method": "Quenched from the melt with the learned potential PET-MAD, which also gave the vibrations, and relaxed with its cell in r²SCAN (our DFT code). The gap with vibrations is from one snapshot, so its difference from the gap at rest is noisy. A gap is at Γ. It passes over one filled level for every 20 anions, and up to as many empty ones that are spread over fewer than ten atoms. The optical permittivity is from r²SCAN in VASP.", "check_against_measurements": {"summary": "Barriers for holes were compared with 18 photoemission values from three groups, mostly of simple oxides on GaN. A change of insulator within one group's values was 0.63 eV off, against 1.03 eV for predicting no change, but among the metal oxides alone it was hardly better than predicting no change. Barriers for electrons failed the same check (1.6 eV off, no better than no change), and oxynitrides, the interface's own dipole and the other properties are unchecked.", "properties": {"barrier for holes": {"bar": "missed, with an error in a change of 0.63 eV, where 0.5 was allowed and predicting no change gives 1.03", "least_change_taken_as_resolved": "0.65 eV"}}, "failed": {"barrier for electrons": "an error in a change of 1.63 eV, against a bar of 0.50 and 1.60 for predicting no change"}}, "known_limit": "Against 12 measured cases on GaN and SiC, ten of this method's conduction edges were within about 0.8 eV, as often high as low. MgO's was about 3 eV too low, and that of an oxide of Al and Ti 1.5 eV too high. So a change in the barrier for electrons between insulators was no better than predicting none.", "caveats": ["By our own rule, a cell is partly crystallised if its cations' strongest Bragg peak is over half a perfect crystal's. Glassy ones have 0.15 to 0.4 of it, and some lie between.", "The hybrid's gaps of these glasses can miss those of real films by about 2 eV either way. Silica's is 9.9 eV against a measured 8.9 (Afanas'ev and Stesmans, 2000), and MgO's barriers on GaN are 2.3 eV for holes and 0.1 for electrons, against a measured 1.2 and 2.8 (Supardan and colleagues, 2019)."], "quench_ps": 13.8, "partly_crystallised": false, "density_g_cm3": 3.914, "optical_permittivity_zz": 3.034, "gap_ev": {"r2scan": 3.07, "hse06": 4.169, "dielectric_dependent_pbe0": 5.68, "dielectric_dependent_pbe0_with_vibrations": 5.277}, "cations": {"Ga": {"anions_around": 4.25, "median_bond_angstrom": 1.875}, "Mg": {"anions_around": 4.607, "median_bond_angstrom": 2.009}}, "largest_force_left_ev_angstrom": 0.019, "structure_from_learned_potential": {"lattice_angstrom": [[11.711, 0.0, 0.0], [0.0, 11.711, 0.0], [0.0, 0.0, 11.711]], "sites_fractional": [["Ga", 0.1704, 0.9207, 0.4946], ["Mg", 0.9804, 0.6469, 0.5912], ["O", 0.5755, 0.3725, 0.7314], ["O", 0.9549, 0.6358, 0.9291], ["Mg", 0.6102, 0.9408, 0.209], ["Ga", 0.2305, 0.6607, 0.4503], ["O", 0.2223, 0.4445, 0.1499], ["Ga", 0.2238, 0.0829, 0.6727], ["Mg", 0.9556, 0.9278, 0.6281], ["O", 0.0992, 0.2307, 0.1951], ["O", 0.2782, 0.7995, 0.5188], ["O", 0.6658, 0.6031, 0.324], ["Mg", 0.9467, 0.4774, 0.8679], ["O", 0.0298, 0.8954, 0.1212], ["Ga", 0.1663, 0.1526, 0.0794], ["O", 0.2023, 0.9249, 0.3361], ["Ga", 0.1561, 0.4213, 0.5206], ["O", 0.0645, 0.0877, 0.9767], ["Ga", 0.5689, 0.3261, 0.1454], ["Mg", 0.4139, 0.3804, 0.4228], ["O", 0.9049, 0.6714, 0.4493], ["O", 0.6254, 0.7787, 0.1342], ["Mg", 0.6811, 0.8448, 0.9739], ["O", 0.4617, 0.0791, 0.9276], ["O", 0.0058, 0.3625, 0.5316], ["O", 0.4412, 0.2166, 0.4735], ["O", 0.7212, 0.8259, 0.4363], ["Mg", 0.4152, 0.1066, 0.091], ["Ga", 0.4604, 0.4423, 0.8028], ["Mg", 0.9069, 0.7829, 0.8622], ["O", 0.4463, 0.9233, 0.1758], ["Mg", 0.9324, 0.2568, 0.1748], ["O", 0.7665, 0.4425, 0.8951], ["O", 0.8647, 0.1176, 0.1191], ["O", 0.8935, 0.2203, 0.3336], ["Ga", 0.791, 0.6492, 0.7141], ["Ga", 0.4548, 0.5736, 0.5584], ["O", 0.6939, 0.59, 0.6165], ["O", 0.7326, 0.3144, 0.1369], ["Ga", 0.7192, 0.6667, 0.1973], ["O", 0.5109, 0.9646, 0.541], ["O", 0.7829, 0.0428, 0.5227], ["Ga", 0.7849, 0.1284, 0.6557], ["Mg", 0.8125, 0.0827, 0.3541], ["Ga", 0.8685, 0.8067, 0.3798], ["O", 0.8486, 0.8416, 0.0044], ["O", 0.7008, 0.9846, 0.08], ["Ga", 0.1306, 0.9411, 0.9977], ["O", 0.362, 0.1196, 0.2717], ["Ga", 0.4303, 0.9255, 0.8747], ["O", 0.3725, 0.095, 0.7138], ["Mg", 0.4151, 0.6871, 0.8278], ["O", 0.529, 0.3445, 0.2949], ["O", 0.9899, 0.3213, 0.8014], ["O", 0.3848, 0.8361, 0.7362], ["O", 0.0098, 0.4355, 0.3073], ["Mg", 0.0478, 0.9235, 0.2843], ["O", 0.265, 0.9452, 0.8932], ["Ga", 0.1139, 0.6578, 0.9165], ["O", 0.6405, 0.0447, 0.3398], ["Ga", 0.4605, 0.7706, 0.114], ["O", 0.2287, 0.6882, 0.8091], ["O", 0.3326, 0.5412, 0.4593], ["O", 0.9029, 0.7683, 0.6911], ["Ga", 0.4271, 0.8374, 0.5831], ["Ga", 0.1483, 0.3631, 0.264], ["O", 0.7353, 0.6973, 0.8541], ["Mg", 0.5191, 0.1696, 0.3253], ["Ga", 0.6062, 0.075, 0.8523], ["O", 0.0762, 0.8282, 0.8905], ["O", 0.5011, 0.3892, 0.0296], ["Mg", 0.49, 0.1272, 0.6064], ["O", 0.51, 0.717, 0.5325], ["O", 0.6331, 0.1268, 0.704], ["O", 0.3383, 0.3597, 0.8564], ["O", 0.5972, 0.9211, 0.8487], ["O", 0.2165, 0.3952, 0.6558], ["O", 0.1403, 0.9322, 0.6687], ["O", 0.1283, 0.4922, 0.8867], ["O", 0.9103, 0.0629, 0.7233], ["O", 0.1437, 0.6582, 0.3234], ["O", 0.9131, 0.5298, 0.7022], ["Mg", 0.2904, 0.1728, 0.4152], ["Ga", 0.8699, 0.9592, 0.1095], ["O", 0.1181, 0.6491, 0.0768], ["Mg", 0.9651, 0.7364, 0.082], ["Mg", 0.6411, 0.4483, 0.3624], ["Mg", 0.1678, 0.3439, 0.8014], ["O", 0.1709, 0.1753, 0.7846], ["O", 0.5196, 0.5681, 0.8846], ["O", 0.0122, 0.8919, 0.466], ["Mg", 0.9849, 0.6026, 0.3213], ["Mg", 0.2363, 0.6192, 0.1905], ["O", 0.7014, 0.1786, 0.9221], ["O", 0.7698, 0.4052, 0.4541], ["O", 0.949, 0.3964, 0.0596], ["O", 0.2047, 0.0767, 0.5169], ["O", 0.2338, 0.009, 0.1099], ["Mg", 0.6668, 0.6734, 0.4745], ["O", 0.2964, 0.2176, 0.0275], ["Mg", 0.0098, 0.1509, 0.8297], ["Mg", 0.6972, 0.3067, 0.8162], ["Ga", 0.7128, 0.1452, 0.0764], ["Ga", 0.3128, 0.9723, 0.2431], ["O", 0.4444, 0.7898, 0.9597], ["O", 0.7905, 0.2917, 0.6674], ["Mg", 0.6725, 0.4201, 0.5977], ["O", 0.7223, 0.5642, 0.0752], ["Ga", 0.927, 0.3707, 0.6669], ["O", 0.1334, 0.5873, 0.5612], ["Ga", 0.7981, 0.4272, 0.0527], ["Ga", 0.6672, 0.5712, 0.9229], ["Mg", 0.3392, 0.3794, 0.0281], ["Ga", 0.211, 0.8462, 0.7831], ["O", 0.2286, 0.3382, 0.3992], ["O", 0.5658, 0.1638, 0.148], ["O", 0.3846, 0.6703, 0.1912], ["O", 0.8768, 0.7024, 0.2251], ["O", 0.3963, 0.5628, 0.7041], ["Ga", 0.6526, 0.9605, 0.4753], ["O", 0.5414, 0.4602, 0.4989], ["Mg", 0.0898, 0.4818, 0.0531], ["O", 0.8757, 0.9384, 0.2825], ["Mg", 0.3367, 0.1797, 0.8592], ["Ga", 0.9047, 0.3534, 0.4065], ["Mg", 0.2282, 0.5521, 0.7082]]}, "structure_after_r2scan": {"lattice_angstrom": [[11.295, 0.093, 0.106], [0.093, 11.635, -0.128], [0.106, -0.128, 12.119]], "sites_fractional": [["Ga", 0.163, 0.9247, 0.4924], ["Mg", 0.9514, 0.6441, 0.5937], ["O", 0.5932, 0.3974, 0.7332], ["O", 0.9751, 0.6209, 0.9161], ["Mg", 0.6114, 0.9451, 0.1959], ["Ga", 0.2179, 0.6677, 0.4501], ["O", 0.2422, 0.4697, 0.1844], ["Ga", 0.2313, 0.0724, 0.6759], ["Mg", 0.9794, 0.9168, 0.6864], ["O", 0.1029, 0.2775, 0.1696], ["O", 0.2766, 0.8032, 0.5151], ["O", 0.657, 0.6046, 0.3293], ["Mg", 0.9243, 0.4659, 0.8789], ["O", 0.0116, 0.8834, 0.0915], ["Ga", 0.1705, 0.1672, 0.078], ["O", 0.1847, 0.9389, 0.3396], ["Ga", 0.1618, 0.4294, 0.5273], ["O", 0.0646, 0.1083, 0.9751], ["Ga", 0.5738, 0.3278, 0.154], ["Mg", 0.4136, 0.372, 0.4292], ["O", 0.8895, 0.6804, 0.4487], ["O", 0.6105, 0.7781, 0.1469], ["Mg", 0.6595, 0.8127, 0.9555], ["O", 0.4747, 0.0713, 0.9246], ["O", 0.0151, 0.3569, 0.5384], ["O", 0.4437, 0.2094, 0.4764], ["O", 0.7334, 0.8456, 0.4648], ["Mg", 0.4262, 0.1075, 0.0822], ["Ga", 0.4461, 0.4412, 0.7671], ["Mg", 0.9256, 0.7667, 0.8596], ["O", 0.4478, 0.954, 0.1452], ["Mg", 0.9261, 0.2562, 0.1703], ["O", 0.75, 0.4276, 0.9099], ["O", 0.8654, 0.0992, 0.1263], ["O", 0.9129, 0.2187, 0.3271], ["Ga", 0.7598, 0.639, 0.7312], ["Ga", 0.4706, 0.5826, 0.5442], ["O", 0.6917, 0.5967, 0.606], ["O", 0.7448, 0.3113, 0.1438], ["Ga", 0.7074, 0.6599, 0.1998], ["O", 0.5033, 0.9706, 0.5391], ["O", 0.7604, 0.0835, 0.5081], ["Ga", 0.7894, 0.1326, 0.6475], ["Mg", 0.821, 0.0839, 0.3477], ["Ga", 0.8927, 0.8394, 0.4282], ["O", 0.8306, 0.8081, 0.9877], ["O", 0.6953, 0.9778, 0.0586], ["Ga", 0.1182, 0.9545, 0.9858], ["O", 0.3555, 0.1107, 0.2767], ["Ga", 0.439, 0.9242, 0.8594], ["O", 0.3841, 0.0696, 0.7225], ["Mg", 0.4715, 0.6837, 0.8172], ["O", 0.5296, 0.343, 0.2978], ["O", 0.0017, 0.3317, 0.8023], ["O", 0.392, 0.8224, 0.7367], ["O", 0.0169, 0.4443, 0.3248], ["Mg", 0.0573, 0.9469, 0.236], ["O", 0.2699, 0.9297, 0.9096], ["Ga", 0.1397, 0.6089, 0.9267], ["O", 0.6415, 0.0381, 0.3274], ["Ga", 0.4495, 0.798, 0.1029], ["O", 0.208, 0.6811, 0.8093], ["O", 0.3267, 0.5468, 0.4681], ["O", 0.878, 0.7564, 0.7085], ["Ga", 0.4267, 0.8397, 0.5827], ["Ga", 0.1629, 0.3785, 0.2793], ["O", 0.6583, 0.6553, 0.8533], ["Mg", 0.5159, 0.1641, 0.3234], ["Ga", 0.625, 0.0652, 0.8502], ["O", 0.0519, 0.8758, 0.8596], ["O", 0.5236, 0.3905, 0.031], ["Mg", 0.4926, 0.127, 0.6113], ["O", 0.5166, 0.7263, 0.5165], ["O", 0.6359, 0.1387, 0.7148], ["O", 0.3618, 0.3278, 0.8278], ["O", 0.6117, 0.912, 0.8282], ["O", 0.2228, 0.42, 0.663], ["O", 0.1617, 0.9273, 0.6775], ["O", 0.1871, 0.455, 0.9334], ["O", 0.9107, 0.0696, 0.7249], ["O", 0.1311, 0.6731, 0.3286], ["O", 0.8941, 0.5244, 0.7112], ["Mg", 0.2879, 0.1617, 0.4195], ["Ga", 0.858, 0.944, 0.0696], ["O", 0.1216, 0.6381, 0.0759], ["Mg", 0.9585, 0.7108, 0.0717], ["Mg", 0.6452, 0.4474, 0.3683], ["Mg", 0.1845, 0.3435, 0.7976], ["O", 0.1777, 0.173, 0.782], ["O", 0.4526, 0.5387, 0.8993], ["O", 0.0092, 0.8808, 0.5261], ["Mg", 0.9693, 0.6097, 0.3211], ["Mg", 0.2285, 0.643, 0.1984], ["O", 0.7173, 0.1725, 0.9217], ["O", 0.7786, 0.4052, 0.4541], ["O", 0.9466, 0.4063, 0.0491], ["O", 0.2048, 0.0762, 0.5275], ["O", 0.1922, 0.0153, 0.1289], ["Mg", 0.6955, 0.6848, 0.4698], ["O", 0.309, 0.2201, 0.0215], ["Mg", 0.0111, 0.16, 0.8286], ["Mg", 0.6954, 0.2965, 0.8107], ["Ga", 0.7169, 0.1429, 0.0708], ["Ga", 0.3064, 0.9593, 0.2353], ["O", 0.4731, 0.7903, 0.9534], ["O", 0.7975, 0.2934, 0.6671], ["Mg", 0.6842, 0.4239, 0.5955], ["O", 0.6855, 0.5545, 0.0821], ["Ga", 0.9354, 0.3725, 0.671], ["O", 0.118, 0.5952, 0.5582], ["Ga", 0.7909, 0.4336, 0.0606], ["Ga", 0.6073, 0.5169, 0.9463], ["Mg", 0.3561, 0.3945, 0.9833], ["Ga", 0.2107, 0.8405, 0.7938], ["O", 0.2332, 0.3348, 0.41], ["O", 0.5704, 0.167, 0.1463], ["O", 0.324, 0.7793, 0.1933], ["O", 0.8705, 0.663, 0.1993], ["O", 0.4136, 0.5778, 0.6899], ["Ga", 0.6467, 0.9745, 0.4682], ["O", 0.5423, 0.4495, 0.5015], ["Mg", 0.1068, 0.4516, 0.0807], ["O", 0.9059, 0.937, 0.3117], ["Mg", 0.3436, 0.1651, 0.858], ["Ga", 0.919, 0.3479, 0.4105], ["Mg", 0.24, 0.5849, 0.6785]]}, "run_times": ["r²SCAN and HSE06 on the channel's crystal in our DFT code (8 atoms): 8 s on 16 vCPUs (Intel Xeon).", "melt, quench and vibrations of the glass with PET-MAD, 6 runs (126 atoms): 2,463 to 2,593 s each on 4 vCPUs (AMD EPYC).", "r²SCAN relaxation of the glass in our DFT code, 6 runs (126 atoms): 100 to 519 s each on 16 vCPUs (AMD EPYC).", "levels of the glass in our DFT code, once with HSE06 and twice with dielectric-dependent PBE0, 6 runs (126 atoms): 366 to 614 s each on 16 vCPUs (AMD EPYC, Intel Xeon).", "melt and quench of the insulator on the channel with PET-MAD, 10 runs (297 atoms): 862 to 1,915 s each on 16 vCPUs (AMD EPYC, Intel Xeon).", "r²SCAN relaxation of the stack in our DFT code, 10 runs (393 atoms): 190 to 373 s each on 16 vCPUs (AMD EPYC, Intel Xeon)."]}